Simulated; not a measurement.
{"formula": "Tb2Te4O11", "space_group": "C2/c", "property": "orbital make-up of the electronic states", "method": {"name": "r²SCAN, with Löwdin's projections of the states", "program": "our DFT code", "known_error": "In our tests on 61 crystals, our DFT code and VASP agreed within 0.05 eV on a centre and 1 point on a share nine times in ten, but another choice of orbitals often changes a share by 10 to 60% of itself, and typically moves a centre by 0.1 eV, or by 0.3 for an early metal's d and 0.7 for a metal's p."}, "notes": ["Our DFT code projects the states on free atoms' orbitals, made orthogonal by Löwdin's method, and our own script averages over energy, so counts and shares are approximate.", "A shell's centre is the mean energy of the middle 80% of its filled states, over all its element's atoms, and its marks are the means around their 10% and 90% points. Its count includes its share of the bonds, so a formally empty shell has one too.", "What a shell has below the lowest energy that is counted, as in the 2s bands of N, O and F, is left out, so its count can be short.", "Energies are from the valence-band top, and states are counted down to −12 eV, or −17 for Te 5s. A shell may have gaps between its marks, so its centre is a mean and needn't be a level. Weight in a distant band can pull a mark far out, and the centre too.", "The shares of the highest filled and the lowest empty state are means over any states that are degenerate with them. Those within 0.3 eV can differ, since a flatter band nearby can outweigh that state.", "The rest of the states lies in shells that aren't named, such as most elements' outer s, or in no orbital, as between the atoms. Most metals' empty p shells aren't projected on, so their neighbours' counts and shares take in part of that weight.", "The d shell of Tb is wide enough to take in part of the neighbours' states, so its weight in the filled states can be too high.", "These states are calculated without spin–orbit coupling, which would split Te 5p.", "The remaining notes are on the crystal's structure and ground state.", "Tb is calculated as trivalent, with its 4f electrons held in the core, so their moment and levels are left out. Its PAW file is pslibrary's, regenerated with an added f projector that was set by agreement with VASP.", "Tb's filled 4f level can really lie above the anions' bands, and narrow the gap greatly.", "The gap in r²SCAN is usually too narrow, unless a real 4f level lies inside it.", "The ground state's values with spin–orbit coupling are our DFT code's without it, plus the changes that VASP finds in r²SCAN, since our DFT code can't add it with our PAW files that hold 4f electrons in the core."], "structure": {"cell": {"a": 12.424, "b": 5.141, "c": 16.164, "beta": 105.66}, "sites": [["Tb", "8f", 0.1183, 0.2478, 0.0365], ["Te", "8f", 0.1208, 0.2213, 0.6987], ["Te", "8f", 0.1291, 0.2192, 0.3743], ["O", "4e", 0, 0.6516, 0.25], ["O", "8f", 0.0239, 0.0836, 0.5961], ["O", "8f", 0.0707, 0.3884, 0.4551], ["O", "8f", 0.1466, 0.4447, 0.1676], ["O", "8f", 0.2079, 0.0444, 0.9461], ["O", "8f", 0.2468, 0.0642, 0.6261]], "relaxed_in": "r²SCAN", "starting_structure": "a measured one from the Crystallography Open Database"}, "values": {"filled_shells": {"Tb 5d": {"electrons_per_atom": 1.2, "centre_eV": -3.34, "lower_mark_eV": -6.1, "upper_mark_eV": -1.3}, "Te 5s": {"electrons_per_atom": 1.3, "centre_eV": -8.07, "lower_mark_eV": -10.5, "upper_mark_eV": -0.7}, "Te 5p": {"electrons_per_atom": 1.9, "centre_eV": -4.28, "lower_mark_eV": -6.2, "upper_mark_eV": -1.3}, "O 2p": {"electrons_per_atom": 5.0, "centre_eV": -2.61, "lower_mark_eV": -5.7, "upper_mark_eV": -0.8}}, "shares_within_0.3_eV_of_the_valence_band_top_percent": {"O 2p": 71, "Te 5s": 14, "Te 5p": 11, "Tb 5d": 2, "the rest": 3}, "shares_within_0.3_eV_of_the_conduction_band_bottom_percent": {"Te 5p": 51, "O 2p": 21, "Tb 5d": 8, "Te 5s": 4, "the rest": 16}, "shares_of_the_highest_filled_state_percent": {"O 2p": 74, "Te 5s": 14, "Te 5p": 10, "the rest": 2}, "shares_of_the_lowest_empty_state_percent": {"Te 5p": 49, "O 2p": 20, "Tb 5d": 9, "Te 5s": 7, "the rest": 15}}, "ground_state": {"method": "r²SCAN", "program": "our DFT code", "energy_above_hull_meV_per_atom": 0, "magnetic_order_without_4f_moments": "none"}, "run_times": {"this_property": ["Our DFT code, r²SCAN single point with density of states (34 atoms, 6×6×6 k-mesh, 12×12×12 k-mesh for the density of states): 5.7 min on 16 vCPUs (AMD EPYC)."]}}